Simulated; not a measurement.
{"property": "hyperfine couplings of a paramagnetic defect, as ESR and ENDOR would see them", "host": "hexagonal La₂O₃", "formula": "La2O3", "defect": "Ge on a site of La next to an interstitial O", "symbol": "Ge_La–O_i", "charge": 2, "spin_S": "1/2", "method": "Every coupling is calculated by DFT, and not measured, in the plane-wave PAW program VASP 6.6.1 (a patched build), with the tensors as in Szász, Hornos, Marsman and Gali (Phys. Rev. B 88, 075202). Each is under its method's name: the screened hybrid HSE06; DD-PBE0, an unscreened hybrid with a share of 1/ε∞ = 0.225 of exact exchange (with ε∞ from r²SCAN in our DFT code); the meta-GGA r²SCAN; or the GGA PBEsol. With less exact exchange a trapped carrier tends to spread further. The cell has 120 sites, on r²SCAN's lattice from our DFT code, with the Γ point alone, a cutoff of 400 eV and the PAW files Ge_d_GW, La_GW and O. The starting structure and the spin came from an earlier search over sites, shapes and spins, in r²SCAN and HSE06 in our DFT code. HSE06 relaxed it at that spin, aiming at forces under 0.05 eV/Å. Each method was then made self-consistent at that one structure and spin, from HSE06's orbitals. The contact term includes VASP's perturbative term for the core's polarisation at O, which VASP finds with a GGA's potential in every method. It leaves out the frozen core's polarisation at Ge and La. No quadrupole coupling is given for La, as the field gradient there depends too much on the PAW file or on spin–orbit coupling. The calculation is scalar-relativistic, with no spin–orbit coupling, and so has no g shift and no orbital term. It has no vibrations either. Nuclear spins, moments and abundances are from EasySpin's table, after Stone (IAEA INDC(NDS)-0658 and 0650).", "lab_check": "For nuclei other than transition-metal guests' own, the method passed its check against 73 measured couplings of 45 centres: HSE06's median error in a coupling's size was 7%, with 65 within 30%. DD-PBE0's was 7%, r²SCAN's 10% and PBEsol's 19%. HSE06's median error in 16 measured quadrupole couplings' sizes was 8%, and 58 of 71 centres had the point group of their source's model. Signs weren't checked, and many of the measured values were read from abstracts or from others' tables. Another 8 measured centres have no finished calculation.", "known_error": "In tests in HSE06 on a few centres, the largest coupling of the atom with the most spin changed by up to 7% in a cell twice as large (5 centres, in SiC, AlN, Si₃N₄ and HfO₂), by up to 3% with a higher cutoff and finer grids (9 centres), and by under 1% when relaxed further (10). In the first two of those tests, weaker couplings changed by up to 11% and 6%. All of those were at the Γ point. For five more centres in smaller cells of InGaZnO₄, In₂O₃ and ZnO, three of them at a mean-value point, the higher cutoff and finer grids changed none by over 4%. In narrower gaps the spin reaches further, and the errors are larger: for Se⁺ in Si, in PBEsol, 512 sites on a mesh changed the nearest Si's coupling by about 20%, and a weaker one by over a factor of two. Each PAW file was tested on a few small radicals or free ions, against all-electron X2C in PySCF in the same functional, with the coupling's operator by our own code. Each isotope below has VASP's error in a for the worst test with s-like spin, and for the worst with pure p or d spin, whose a comes from polarisation alone, where there was such a test. Those errors are percentages of the all-electron HSE06 value, and a positive one lies on the side away from zero. With p or d spin, much of r²SCAN's and PBEsol's difference from HSE06 in a is this error in the core's treatment, so b and the atoms' spins compare the functionals more fairly. The field gradients weren't tested in that way. Quadrupole couplings of B, Zn, Ga, Ge and In may be somewhat off. Searching 61 defects again, with three times the random moves, found a lower state at 7 of their 183 stable charges (4%).", "definitions": "Couplings are for H = S·A·I, with the state's whole spin S, and include the sign of the isotope's magnetic moment. The isotropic part a is the contact term. The axial part b is half of the dipolar principal value of largest size, so an axial tensor has a + 2b along its axis and a − b across it. At g = 2, 28.0 MHz splits a line by 1 mT. Vzz is the electric field gradient's principal value of largest size, and η is |Vxx − Vyy|/|Vzz|. In the methods other than HSE06, b and Vzz are from the principal values whose axes lie nearest to HSE06's. An atom's spin is the net spin, in electrons, of all the space that is nearer to it than to any other atom, so a vacancy's is shared among its neighbours. The parts by angular momentum are those within its PAW sphere, which misses much of a diffuse orbital and can take in some of a neighbour's. Places are in Å from the defect's middle. They and the axes are in the Cartesian frame of the primitive cell below. A small v is a vacancy.", "structure_in_HSE06": {"in_words": "One Ge lies 0.91 Å from a 7-fold site of La, with 4 O at 1.76 to 1.81 Å. One O lies 0.92 Å from a 6-fold site of O, with 1 O at 1.32 Å and 3 La at 2.58 to 3.27 Å. Those two atoms are 2.79 Å apart.", "atoms_as_element_x_y_z_spin": ["O 0.59 0.30 -1.23 0.54", "Ge -0.59 -0.30 1.23 0.00", "O 1.67 1.05 -1.07 0.36", "O -2.09 -1.16 0.88 0.00", "O 0.93 -1.18 1.02 0.02", "O -0.58 1.46 1.02 0.01", "O -0.63 -0.32 3.04 0.00", "O -0.61 -0.35 -3.41 0.04", "La 1.31 -1.63 -2.78 0.00", "La -0.77 1.97 -2.73 0.00", "La 3.37 -0.36 0.38 0.00", "La -0.65 2.03 3.62 0.00", "La 1.42 -1.49 3.61 0.00", "La -2.67 -1.46 3.61 0.00", "La 1.34 3.16 0.43 0.00", "O 3.23 -0.31 -3.36 0.00", "O -0.52 -2.99 -1.31 0.00", "O 1.33 2.99 -3.35 0.01", "O -2.85 1.06 -1.35 0.00", "La 3.42 2.00 -2.76 0.00", "O 3.11 -2.47 -1.07 0.00"]}, "spin_on_all_atoms_by_element": {"HSE06": {"Ge": 0.0, "La": 0.0, "O": 1.0}, "DD-PBE0": {"Ge": 0.0, "La": 0.01, "O": 1.0}, "r²SCAN": {"Ge": 0.0, "La": 0.01, "O": 1.0}, "PBEsol": {"Ge": 0.0, "La": 0.01, "O": 0.99}}, "isotopes": {"¹⁷O": {"I": "5/2", "γ/2π_MHz/T": -5.774, "Q_barn": -0.0256, "natural_abundance_percent": 0.038, "tests_on_radicals": {"with s-like spin": {"all_electron_a_in_HSE06_MHz": -275, "VASP's_error_percent": {"HSE06": 3, "r²SCAN": 15, "PBEsol": 6}}, "with pure p spin": {"all_electron_a_in_HSE06_MHz": -58.8, "VASP's_error_percent": {"HSE06": 5, "r²SCAN": 69, "PBEsol": 19}}, "VASP's_error_in_b_in_HSE06_percent": 2}}, "⁷³Ge": {"I": "9/2", "γ/2π_MHz/T": -1.49, "Q_barn": -0.19, "natural_abundance_percent": 7.73, "tests_on_radicals": {"with s-like spin": {"all_electron_a_in_HSE06_MHz": -209, "VASP's_error_percent": {"HSE06": -3, "r²SCAN": -4, "PBEsol": 0}}, "with pure p spin": {"all_electron_a_in_HSE06_MHz": -60.2, "VASP's_error_percent": {"HSE06": -12, "r²SCAN": -18, "PBEsol": 1}}, "VASP's_error_in_b_in_HSE06_percent": -1}}, "¹³⁹La": {"I": "7/2", "γ/2π_MHz/T": 6.061, "Q_barn": 0.2, "natural_abundance_percent": 99.91, "tests_on_radicals": {"with pure d spin": "none", "with s-like spin": {"all_electron_a_in_HSE06_MHz": 2920, "VASP's_error_percent": {"HSE06": -8, "r²SCAN": -11, "PBEsol": -17}}, "VASP's_error_in_b_in_HSE06_percent": -2}}}, "about_the_shells": "No symmetry was imposed on the runs. The approximate point group has those of the crystal's operations that keep the nearby atoms within 0.07 Å (0.2 Å in a flexible network, if its bonds match), and the main spins and their couplings within 15%, in HSE06 or on a mesh if one was run. Spins and tensors are averaged over it, since the supercell and its k-point often have less symmetry than the defect. Where they split like nuclei by more than that, the group found is too low. A shell is the nuclei of one element that lie about as far from the defect's middle and whose principal values match within about 5% of the largest, by symmetry or by chance. Its values are their mean, and its place, neighbours and axis are those of one of them. Only the defect's own atoms, those with the most spin and the most strongly coupled are given, and none that lies nearly as close to the defect's image in the next cell. The values are for one frozen structure, whose spin can be gathered on fewer atoms than ESR finds. A real centre that hops or tunnels between like distortions shows their average, and one on another of the host's sites may differ.", "approximate_point_group": "C1", "shells": [{"nucleus": "¹⁷O", "count": 1, "role": "the defect's own and the one with the most spin in HSE06", "place_Å": "0.59 0.30 -1.23", "neighbours": "1 O at 1.32 Å and 3 La at 2.58 to 3.27 Å", "spin_on_each_atom": {"HSE06": 0.535, "DD-PBE0": 0.53, "r²SCAN": 0.497, "PBEsol": 0.451}, "spin_in_its_sphere_in_HSE06": {"s": 0.009, "p": 0.457}, "isotropic_a_MHz": {"HSE06": -44.0, "DD-PBE0": -40.9, "r²SCAN": -68.2, "PBEsol": -19.6}, "core's_part_of_a_in_HSE06_MHz": 79.2, "axial_b_MHz": {"HSE06": -95.3, "DD-PBE0": -94.4, "r²SCAN": -89.2, "PBEsol": -78.1}, "principal_values_in_HSE06_MHz": [-235, 52.5, 49.9], "axis_of_b_in_HSE06": "-0.03 -0.17 0.99", "quadrupole_coupling_eQVzz/h_MHz": {"HSE06": 16.4, "DD-PBE0": 16.3, "r²SCAN": 15.8, "PBEsol": 14.6}, "η_in_HSE06": 0.73}, {"nucleus": "⁷³Ge", "count": 1, "role": "the defect's own", "place_Å": "-0.59 -0.30 1.23", "from_the_nearest_atom_with_the_most_spin_Å": 2.79, "neighbours": "4 O at 1.76 to 1.81 Å", "spin_on_each_atom": {"HSE06": -0.001, "DD-PBE0": -0.001, "r²SCAN": -0.002, "PBEsol": 0.0}, "spin_in_its_sphere_in_HSE06": {"s": -0.001, "p": -0.001}, "isotropic_a_MHz": {"HSE06": 1.56, "DD-PBE0": 1.54, "r²SCAN": 1.52, "PBEsol": 1.38}, "axial_b_MHz": {"HSE06": -0.03, "DD-PBE0": -0.03, "r²SCAN": -0.04, "PBEsol": -0.04}, "principal_values_in_HSE06_MHz": [1.62, 1.56, 1.49], "quadrupole_coupling_eQVzz/h_MHz": {"HSE06": -38.4, "DD-PBE0": -38.0, "r²SCAN": -35.8, "PBEsol": -34.5}, "η_in_HSE06": 0.05}, {"nucleus": "¹⁷O", "count": 1, "place_Å": "1.67 1.05 -1.07", "from_the_nearest_atom_with_the_most_spin_Å": 1.32, "neighbours": "1 O at 1.32 Å and 5 La at 2.61 to 3.20 Å", "spin_on_each_atom": {"HSE06": 0.364, "DD-PBE0": 0.363, "r²SCAN": 0.345, "PBEsol": 0.328}, "spin_in_its_sphere_in_HSE06": {"s": 0.006, "p": 0.302}, "isotropic_a_MHz": {"HSE06": -33.5, "DD-PBE0": -31.2, "r²SCAN": -48.2, "PBEsol": -14.4}, "core's_part_of_a_in_HSE06_MHz": 53.3, "axial_b_MHz": {"HSE06": -65.8, "DD-PBE0": -65.4, "r²SCAN": -61.9, "PBEsol": -56.1}, "principal_values_in_HSE06_MHz": [-165, 34.2, 30.3], "axis_of_b_in_HSE06": "-0.01 -0.16 0.99", "quadrupole_coupling_eQVzz/h_MHz": {"HSE06": -14.2, "DD-PBE0": -14.1, "r²SCAN": -14.2, "PBEsol": -13.5}, "η_in_HSE06": 0.89}, {"nucleus": "¹³⁹La", "count": 1, "place_Å": "3.42 2.00 -2.76", "from_the_nearest_atom_with_the_most_spin_Å": 3.64, "neighbours": "7 O at 2.31 to 2.72 Å", "spin_on_each_atom": {"HSE06": 0.005, "DD-PBE0": 0.005, "r²SCAN": 0.005, "PBEsol": 0.007}, "spin_in_its_sphere_in_HSE06": {"s": 0.001, "p": 0.003, "f": 0.001}, "isotropic_a_MHz": {"HSE06": 12.5, "DD-PBE0": 12.4, "r²SCAN": 14.7, "PBEsol": 6.44}, "axial_b_MHz": {"HSE06": 8.41, "DD-PBE0": 8.53, "r²SCAN": 9.25, "PBEsol": 10.0}, "principal_values_in_HSE06_MHz": [29.3, 4.12, 4.08], "axis_of_b_in_HSE06": "0.75 0.43 -0.50"}, {"nucleus": "¹⁷O", "count": 1, "place_Å": "-0.61 -0.35 -3.41", "from_the_nearest_atom_with_the_most_spin_Å": 2.57, "neighbours": "4 La at 2.35 to 2.41 Å and 1 O at 2.57 Å", "spin_on_each_atom": {"HSE06": 0.04, "DD-PBE0": 0.041, "r²SCAN": 0.057, "PBEsol": 0.068}, "spin_in_its_sphere_in_HSE06": {"s": 0.001, "p": 0.036}, "isotropic_a_MHz": {"HSE06": -7.46, "DD-PBE0": -7.24, "r²SCAN": -10.5, "PBEsol": -6.14}, "core's_part_of_a_in_HSE06_MHz": 5.84, "axial_b_MHz": {"HSE06": -7.07, "DD-PBE0": -7.27, "r²SCAN": -9.54, "PBEsol": -10.6}, "principal_values_in_HSE06_MHz": [-21.6, -0.43, -0.35], "axis_of_b_in_HSE06": "0.53 0.29 0.79", "quadrupole_coupling_eQVzz/h_MHz": {"HSE06": -0.35, "DD-PBE0": -0.38, "r²SCAN": -0.64, "PBEsol": -0.86}, "η_in_HSE06": 0.98}, {"nucleus": "¹³⁹La", "count": 1, "place_Å": "1.31 -1.63 -2.78", "from_the_nearest_atom_with_the_most_spin_Å": 2.58, "neighbours": "8 O at 2.31 to 3.20 Å", "spin_on_each_atom": {"HSE06": -0.002, "DD-PBE0": -0.002, "r²SCAN": -0.003, "PBEsol": -0.002}, "spin_in_its_sphere_in_HSE06": {"d": -0.002}, "isotropic_a_MHz": {"HSE06": -8.52, "DD-PBE0": -8.34, "r²SCAN": -9.55, "PBEsol": -9.39}, "axial_b_MHz": {"HSE06": 1.79, "DD-PBE0": 1.81, "r²SCAN": 1.95, "PBEsol": 2.11}, "principal_values_in_HSE06_MHz": [-10.6, -10.1, -4.93], "axis_of_b_in_HSE06": "0.18 0.89 0.41"}, {"nucleus": "¹⁷O", "count": 1, "place_Å": "0.93 -1.18 1.02", "from_the_nearest_atom_with_the_most_spin_Å": 2.71, "neighbours": "1 Ge at 1.77 Å and 3 La at 2.64 to 2.65 Å", "spin_on_each_atom": {"HSE06": 0.018, "DD-PBE0": 0.019, "r²SCAN": 0.026, "PBEsol": 0.031}, "spin_in_its_sphere_in_HSE06": {"s": 0.001, "p": 0.017}, "isotropic_a_MHz": {"HSE06": -3.1, "DD-PBE0": -3.05, "r²SCAN": -4.55, "PBEsol": -3.12}, "core's_part_of_a_in_HSE06_MHz": 2.8, "axial_b_MHz": {"HSE06": -3.69, "DD-PBE0": -3.77, "r²SCAN": -4.72, "PBEsol": -5.11}, "principal_values_in_HSE06_MHz": [-10.5, 0.74, 0.43], "axis_of_b_in_HSE06": "0.20 -0.43 0.88", "quadrupole_coupling_eQVzz/h_MHz": {"HSE06": -6.11, "DD-PBE0": -6.09, "r²SCAN": -5.87, "PBEsol": -5.66}, "η_in_HSE06": 0.05}, {"nucleus": "¹³⁹La", "count": 1, "place_Å": "-0.63 -0.33 -5.81", "from_the_nearest_atom_with_the_most_spin_Å": 4.78, "neighbours": "7 O at 2.34 to 2.81 Å", "spin_on_each_atom": {"HSE06": 0.001, "DD-PBE0": 0.001, "r²SCAN": 0.002, "PBEsol": 0.002}, "isotropic_a_MHz": {"HSE06": 6.92, "DD-PBE0": 7.28, "r²SCAN": 10.4, "PBEsol": 9.68}, "axial_b_MHz": {"HSE06": 1.38, "DD-PBE0": 1.44, "r²SCAN": 2.29, "PBEsol": 3.22}, "principal_values_in_HSE06_MHz": [9.68, 5.59, 5.49], "axis_of_b_in_HSE06": "-0.08 0.03 1.00"}], "agreement_between_methods": {"about": "Each is against HSE06. The overlap is 1 − Σ|s − s′|/Σ(|s| + |s′|) over all atoms, and is 1 where their spins are the same. The counts and the mean are over the shells above that have a principal value of 5 MHz or more in HSE06, and the mean is of the changes' sizes, in the principal value whose axis lies nearest to that of HSE06's largest. DD-PBE0 has nearly HSE06's share of exact exchange in this host, so their agreement is little test.", "DD-PBE0": {"overlap_of_the_atoms'_spins": 0.99, "shells_with_the_same_sign_of_a": "7 of 7", "same_strongest_shell": true, "mean_change_in_the_largest_principal_value_percent": 2}, "r²SCAN": {"overlap_of_the_atoms'_spins": 0.94, "shells_with_the_same_sign_of_a": "7 of 7", "same_strongest_shell": true, "mean_change_in_the_largest_principal_value_percent": 23}, "PBEsol": {"overlap_of_the_atoms'_spins": 0.88, "shells_with_the_same_sign_of_a": "7 of 7", "same_strongest_shell": true, "mean_change_in_the_largest_principal_value_percent": 27}}, "host_crystal": {"space_group": "P-3m1", "primitive_cell_Å": ["3.9352 0.0000 0.0000", "-1.9676 3.4080 0.0000", "0.0000 0.0000 6.1270"], "supercell_matrix": [[2, 4, 0], [2, -2, 0], [-1, -2, -2]], "nearest_image_Å": 13.6}, "run_times": ["a rough start in PBEsol or PBEsol+U, an HSE06 relaxation, and the couplings in HSE06 and then in the three other methods, in VASP (121 atoms): 19,685 s on 16 vCPUs (Intel Xeon)."]}